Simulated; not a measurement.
{"formula": "Rb4TeS", "space_group": "P4/mmm", "property": "effective masses", "method": {"name": "r²SCAN+rVV10 without spin–orbit coupling or phonons, as the bare bands' conductivity masses, averaged over each edge's carriers at 300 K", "program": "The DFT code and BoltzTraP2 26.3.1", "known_error": "We have no test on bands as narrow as its holes', whose masses depend strongly on the functional, and whose real carriers often hop as small polarons, while in our tests the electrons' masses of 12 semiconductors were 8% off HSE06's."}, "notes": ["A carrier's mass is the harmonic mean over directions.", "The distance to the next band is the least at one k-point, among the states within 0.1 eV of the edge.", "Spin–orbit coupling on its heavy atoms can change the masses markedly.", "Spin–orbit coupling splits a degenerate valence top, and can make the holes' density-of-states mass lighter.", "The remaining notes are on the crystal's structure and ground state.", "The gap in r²SCAN+rVV10 is typically 20 to 30% too narrow, by our tests.", "With spin–orbit coupling a gap in r²SCAN+rVV10 is usually too narrow, so it needn't be nearer the real one than the gap without."], "structure": {"cell": {"a": 5.69, "c": 8.175}, "sites": [["Rb", "4i", 0, 0.5, 0.2698], ["Te", "1a", 0, 0, 0], ["S", "1d", 0.5, 0.5, 0.5]], "relaxed_in": "r²SCAN+rVV10", "starting_structure": "a calculated one from the Open Quantum Materials Database"}, "values": {"electron_mass_mₑ": 0.35, "electron_masses_by_direction_mₑ": {"in the ab plane": 0.37, "along c": 0.32}, "electron_density_of_states_mass_mₑ": 0.34, "effective_density_of_conduction_states_at_300_K_per_cm3": 5.1e+18, "conduction_bottom_at": "Γ", "distance_to_the_next_conduction_band_eV": 0.86, "hole_mass_mₑ": 6.9, "hole_masses_by_direction_mₑ": {"in the ab plane": 6.4, "along c": 8.3}, "hole_density_of_states_mass_mₑ": 13, "effective_density_of_valence_states_at_300_K_per_cm3": 1.2e+21, "valence_top_at": "Γ", "distance_to_the_next_valence_band_eV": 0.0}, "ground_state": {"method": "r²SCAN+rVV10", "program": "dft", "energy_above_hull_meV_per_atom": 22, "magnetic_order": "none"}, "notes_on_the_results": {"notes": ["Two bands meet at the valence top, to within 5 meV."]}, "run_times": {"this_property": ["r²SCAN+rVV10 single point with band energies, 2 runs (6 atoms, 36 k-points): 10 s (bands at 39 k-points) and 11 s (bands at 30 k-points) on 4 vCPUs (Intel Xeon).", "r²SCAN+rVV10 single point with band energies, 4 runs (6 atoms, 36 k-points): from 6 s (bands at 157 k-points) to 12 s (bands at 215 k-points) on 16 vCPUs (Intel Xeon), summing to 36 s.", "BoltzTraP2, band interpolation and Boltzmann transport (6 atoms, 7 bands, 413 irreducible k-points): 19 s on 4 vCPUs (Intel Xeon).", "Together these used 12 vCPU-minutes."]}}